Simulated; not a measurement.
{"material": "amorphous SiO₂/largely crystalline HfO₂ with an oxide layer of 75% Ta and 25% Mg", "family": "dipole layers between amorphous silica and largely crystalline hafnia", "design": {"dopant": "Mg", "codopant": "Ta", "share": 75}, "added_cations_1e14_per_cm2": {"Mg": 1.81, "Ta": 5.44}, "method": "Learned potentials made this structure. NEP89 quenched the two films, and PET-MAD relaxed them, and then, with every mass set to 25 u, melted the middle of the stack at 5000 K, held it at 3200 K for 4.5 ps, cooled it to 1400 K in 9 ps and then to 100 K, and relaxed it. r²SCAN at 500 eV (PAW, Γ point, dipole correction) then relaxed it for up to 12 steps, towards 0.12 eV/Å. Atoms tagged 0 stayed where the potentials put them, and those tagged 2 moved as one body. The undoped stacks' and crystalline oxides' values were calculated beforehand in the DFT code, with the same PAW files. A threshold shift is the vacuum step of a blank, which is the same stack with a layer of HfO₂, less this stack's.", "check_against_measurements": "This method missed its check: for six elements, differences between mean shifts were 0.32 V off, where 0.25 was allowed and predicting no change gives 0.44. That supports a large change's direction, and not its size. The other quantities are unchecked.", "limits": "There is no silicon channel, gate metal or fixed charge, and the layer was put at the interface by hand. The potentials have no explicit long-range electrostatics. PET-MAD's energies favour large dipoles more than r²SCAN's do, so it probably exaggerates differences between layers. The slab's free faces can set its gap. The melt's height is fixed by an assumed volume for each oxide, which the added thickness mostly repeats.", "note": "This is one small glass. Its step scatters from glass to glass by 0.6 to 1.2 V, depending on the layer, so only the mean of many is a prediction. A state's shares are as the DFT code divides it among the atoms, and another division would give other shares.", "zero_of_the_shifts": "The blank only adds HfO₂ to HfO₂, which should shift nothing, yet its vacuum step lies 0.26 ± 0.05 V from that of the stack with no layer, for an unknown cause. So the zero of these shifts is unsure by about that much, and those from the blank were mostly more negative than the measured ones. This layer's mean shift is negative from the blank and positive from the stack with no layer, so the calculation doesn't show which way it moves a threshold.", "threshold_shift_of_all_cells_V": {"mean": -0.148, "standard_error": 0.067, "cells": 127, "mean_from_the_stack_with_no_layer": 0.116}, "r2SCAN": {"vacuum_step_hafnia_less_silica_eV": -1.421, "slab_gap_eV": 3.57, "highest_filled_state_shares": {"O": 0.94, "Si": 0.04, "Hf": 0.0, "Mg": 0.01, "Ta": 0.01}, "lowest_empty_state_shares": {"O": 0.36, "Si": 0.01, "Hf": 0.03, "Mg": 0.0, "Ta": 0.6}, "threshold_shift_V": -0.506, "largest_force_left_eV_per_angstrom": 0.037, "dopants": {"Mg": {"effective_coordination_number": 4.75, "oxygen_bond_angstrom": 2.021, "share_of_its_oxygens_on_Si": 0.1, "share_of_its_oxygens_on_Hf": 0.7}, "Ta": {"effective_coordination_number": 4.67, "oxygen_bond_angstrom": 1.917, "share_of_its_oxygens_on_Si": 0.36, "share_of_its_oxygens_on_Hf": 0.48}}, "Si_O_Si_bridges": 43, "oxygens_on_one_Si": 10, "O_O_bonds": 0}, "structure_from_the_learned_potentials": {"cell_angstrom": [10.5, 10.5, 29.0], "elements": "O O O O Si O O Si Si Si O O Si O O O O Si Si O O O O O Si Si O Si O O O O O Si Si Si O Si Si Si Si O O O O O O Si O O O O O O O O O O Si Si Si O O Si O O Si O O O Si O O O O O Hf O O Hf O O O O Hf O O O O O O O Hf O Hf O Hf O O Hf O O Hf Hf Hf Hf O Hf Hf O O Hf O O Hf O O O O O O Hf Hf O Hf O O O O O Hf Hf Hf O O Hf O Hf O O Hf O O O O O O Mg Ta O O Ta Ta O Ta O O O O O O O O O Ta O Mg O Ta", "tags": "1011010000011000100100010110010101111111100011011001010111101110100100012111122221221221111122111222111211122112121221212111211212122222122112221111111111111111111111111", "positions_angstrom": [[1.574, 6.722, 10.5], [8.428, 9.501, 7.259], [0.869, 2.31, 9.648], [9.247, 7.546, 11.539], [6.46, 1.243, 5.783], [8.131, 9.917, 11.747], [7.334, 5.438, 5.5], [0.918, 10.482, 6.297], [5.293, 10.36, 8.028], [8.407, 6.592, 5.958], [3.147, 2.494, 5.866], [7.918, 5.349, 12.009], [7.902, 8.423, 11.201], [2.041, 4.934, 5.836], [6.105, 4.55, 7.75], [6.341, 0.931, 7.375], [5.109, 0.006, 9.611], [0.314, 2.493, 8.11], [7.405, 8.448, 7.955], [2.08, 9.161, 9.825], [0.814, 1.424, 7.02], [8.409, 8.034, 5.128], [5.873, 8.886, 7.566], [4.699, 5.166, 10.043], [0.693, 5.272, 6.704], [5.236, 1.137, 13.248], [4.664, 1.49, 11.754], [3.574, 0.929, 5.911], [9.287, 2.164, 8.503], [5.0, 2.655, 9.393], [3.861, 0.274, 7.387], [4.628, 2.352, 14.195], [2.281, 0.068, 5.399], [0.637, 9.321, 9.067], [2.397, 8.054, 10.968], [9.366, 5.912, 11.536], [1.012, 6.77, 17.676], [0.446, 6.535, 9.356], [9.91, 1.538, 9.961], [6.862, 6.238, 12.902], [0.876, 2.034, 14.282], [7.872, 6.982, 7.45], [10.147, 10.115, 5.349], [5.003, 0.852, 5.113], [4.725, 10.258, 13.784], [10.254, 7.976, 9.166], [0.218, 3.897, 7.369], [5.394, 1.432, 10.334], [9.623, 9.147, 14.53], [9.927, 5.966, 5.933], [1.153, 6.205, 7.932], [6.83, 7.726, 12.222], [7.592, 0.254, 5.123], [1.151, 7.029, 14.279], [3.555, 4.084, 7.877], [6.992, 1.482, 10.51], [3.909, 7.468, 11.137], [5.388, 5.667, 12.584], [7.828, 0.997, 11.799], [6.264, 4.364, 6.118], [4.275, 5.897, 11.432], [10.224, 10.461, 9.751], [9.852, 5.51, 10.014], [4.898, 4.13, 8.79], [9.258, 1.747, 11.436], [6.743, 2.852, 5.668], [3.355, 4.049, 6.251], [2.96, 5.286, 12.214], [0.94, 9.397, 7.501], [4.732, 4.597, 5.563], [8.635, 9.6, 5.65], [7.486, 8.437, 9.616], [4.596, 9.527, 22.072], [7.237, 3.697, 15.658], [0.697, 0.79, 20.044], [5.661, 9.572, 18.201], [2.244, 6.97, 16.099], [7.365, 0.781, 23.831], [2.067, 9.525, 21.865], [0.825, 2.527, 23.454], [7.365, 7.783, 23.843], [0.688, 7.709, 20.029], [7.365, 4.276, 23.838], [4.922, 4.281, 23.88], [4.494, 0.755, 18.635], [4.922, 7.775, 23.882], [4.6, 2.529, 22.067], [8.495, 7.813, 20.205], [8.467, 0.746, 20.131], [5.962, 4.402, 19.867], [5.64, 2.452, 18.355], [3.143, 9.564, 18.344], [6.07, 2.528, 23.46], [9.844, 9.527, 22.074], [4.486, 4.181, 18.466], [3.47, 6.024, 18.25], [7.058, 2.531, 19.789], [4.923, 0.78, 23.882], [7.316, 6.036, 21.882], [6.069, 9.527, 23.463], [4.408, 0.795, 16.507], [8.354, 9.35, 18.11], [9.762, 0.767, 18.565], [0.82, 6.028, 23.456], [1.755, 2.59, 19.688], [1.767, 9.542, 19.789], [3.128, 2.517, 18.167], [3.482, 7.777, 22.351], [6.064, 6.028, 23.463], [3.241, 4.244, 20.17], [0.794, 4.462, 19.699], [8.729, 7.779, 22.365], [2.377, 5.136, 15.205], [7.315, 9.529, 21.878], [7.266, 5.948, 19.762], [4.599, 6.03, 22.063], [10.177, 4.281, 23.885], [8.443, 4.174, 20.263], [2.118, 7.781, 23.829], [8.302, 2.54, 18.119], [9.845, 6.031, 22.07], [1.959, 6.071, 19.703], [7.041, 9.453, 19.738], [3.197, 0.826, 20.222], [3.485, 4.279, 22.348], [0.963, 0.525, 13.697], [5.976, 0.704, 20.09], [2.072, 2.53, 21.865], [1.888, 2.121, 15.558], [2.118, 4.274, 23.823], [4.398, 7.946, 18.428], [3.487, 0.778, 22.349], [8.733, 4.28, 22.363], [10.178, 0.779, 23.883], [9.848, 2.531, 22.071], [0.824, 9.525, 23.455], [3.243, 7.804, 20.19], [8.735, 0.779, 22.36], [2.118, 0.776, 23.819], [1.971, 9.04, 15.503], [9.813, 7.745, 18.531], [2.069, 6.034, 21.87], [10.176, 7.776, 23.887], [7.32, 2.533, 21.876], [7.244, 6.162, 14.509], [5.999, 7.584, 19.693], [0.297, 2.431, 18.19], [4.748, 9.516, 15.533], [3.739, 2.408, 15.84], [10.429, 5.409, 12.619], [1.38, 3.267, 13.348], [8.69, 2.74, 16.173], [8.426, 9.357, 16.028], [8.782, 5.941, 18.403], [7.814, 5.676, 16.318], [0.336, 9.551, 18.221], [1.828, 8.681, 12.347], [6.922, 1.324, 13.115], [4.424, 3.991, 16.456], [4.081, 7.793, 16.396], [6.759, 9.358, 15.489], [8.935, 0.712, 16.462], [8.747, 7.438, 16.432], [9.853, 2.428, 14.702], [1.61, 5.156, 13.477], [9.426, 4.476, 16.546], [9.709, 4.139, 18.657], [6.425, 5.726, 17.535], [0.958, 9.103, 13.994]]}, "structure_after_r2SCAN": {"cell_angstrom": [10.5, 10.5, 29.0], "elements": "O O O O Si O O Si Si Si O O Si O O O O Si Si O O O O O Si Si O Si O O O O O Si Si Si O Si Si Si Si O O O O O O Si O O O O O O O O O O Si Si Si O O Si O O Si O O O Si O O O O O Hf O O Hf O O O O Hf O O O O O O O Hf O Hf O Hf O O Hf O O Hf Hf Hf Hf O Hf Hf O O Hf O O Hf O O O O O O Hf Hf O Hf O O O O O Hf Hf Hf O O Hf O Hf O O Hf O O O O O O Mg Ta O O Ta Ta O Ta O O O O O O O O O Ta O Mg O Ta", "tags": "1011010000011000100100010110010101111111100011011001010111101110100100012111122221221221111122111222111211122112121221212111211212122222122112221111111111111111111111111", "positions_angstrom": [[1.698, 6.697, 10.444], [8.428, 9.501, 7.259], [0.887, 2.339, 9.636], [9.326, 7.512, 11.546], [6.46, 1.243, 5.783], [8.231, 9.899, 11.712], [7.334, 5.438, 5.5], [0.918, 10.482, 6.297], [5.293, 10.36, 8.028], [8.407, 6.592, 5.958], [3.147, 2.494, 5.866], [7.99, 5.311, 11.956], [7.991, 8.403, 11.182], [2.041, 4.934, 5.836], [6.105, 4.55, 7.75], [6.341, 0.931, 7.375], [5.125, 0.001, 9.606], [0.314, 2.493, 8.11], [7.405, 8.448, 7.955], [2.184, 9.146, 9.754], [0.814, 1.424, 7.02], [8.409, 8.034, 5.128], [5.873, 8.886, 7.566], [4.798, 5.165, 10.024], [0.693, 5.272, 6.704], [5.323, 1.056, 13.18], [4.728, 1.487, 11.724], [3.574, 0.929, 5.911], [9.287, 2.164, 8.503], [5.031, 2.651, 9.373], [3.861, 0.274, 7.387], [4.71, 2.233, 14.144], [2.281, 0.068, 5.399], [0.704, 9.325, 9.074], [2.546, 8.024, 10.866], [9.448, 5.878, 11.535], [1.292, 6.602, 17.519], [0.505, 6.536, 9.365], [9.95, 1.543, 9.953], [6.961, 6.213, 12.856], [1.062, 1.929, 14.124], [7.872, 6.982, 7.45], [10.147, 10.115, 5.349], [5.003, 0.852, 5.113], [4.863, 10.133, 13.641], [10.322, 7.985, 9.217], [0.218, 3.897, 7.369], [5.443, 1.429, 10.304], [9.866, 9.03, 14.393], [9.927, 5.966, 5.933], [1.153, 6.205, 7.932], [6.916, 7.704, 12.194], [7.592, 0.254, 5.123], [1.38, 6.928, 14.192], [3.555, 4.084, 7.877], [7.045, 1.441, 10.472], [4.062, 7.462, 11.03], [5.472, 5.67, 12.573], [7.891, 0.971, 11.76], [6.264, 4.364, 6.118], [4.392, 5.904, 11.395], [10.317, 10.474, 9.767], [9.937, 5.493, 10.017], [4.898, 4.13, 8.79], [9.304, 1.751, 11.425], [6.743, 2.852, 5.668], [3.355, 4.049, 6.251], [3.07, 5.277, 12.12], [0.94, 9.397, 7.501], [4.732, 4.597, 5.563], [8.635, 9.6, 5.65], [7.539, 8.429, 9.608], [4.888, 9.326, 21.882], [7.446, 3.594, 15.522], [0.976, 0.604, 19.859], [5.95, 9.388, 18.021], [2.522, 6.817, 15.956], [7.657, 0.58, 23.642], [2.359, 9.325, 21.676], [1.117, 2.327, 23.264], [7.657, 7.583, 23.654], [0.966, 7.531, 19.855], [7.657, 4.076, 23.648], [5.214, 4.081, 23.691], [4.781, 0.557, 18.457], [5.214, 7.575, 23.693], [4.892, 2.329, 21.877], [8.789, 7.626, 20.017], [8.756, 0.568, 19.942], [6.258, 4.226, 19.694], [5.899, 2.277, 18.196], [3.431, 9.357, 18.17], [6.362, 2.327, 23.271], [10.136, 9.326, 21.885], [4.767, 4.015, 18.313], [3.741, 5.852, 18.078], [7.34, 2.352, 19.606], [5.215, 0.579, 23.693], [7.608, 5.836, 21.693], [6.361, 9.326, 23.274], [4.609, 0.643, 16.356], [8.632, 9.185, 17.942], [10.044, 0.595, 18.377], [1.112, 5.827, 23.267], [2.025, 2.406, 19.516], [2.05, 9.357, 19.604], [3.382, 2.337, 17.977], [3.774, 7.577, 22.162], [6.356, 5.828, 23.274], [3.525, 4.042, 19.993], [1.082, 4.283, 19.517], [9.021, 7.579, 22.176], [2.534, 4.972, 15.086], [7.607, 9.328, 21.689], [7.558, 5.767, 19.583], [4.891, 5.829, 21.874], [10.469, 4.081, 23.695], [8.742, 3.987, 20.071], [2.41, 7.58, 23.64], [8.569, 2.384, 17.933], [10.137, 5.831, 21.881], [2.231, 5.899, 19.524], [7.327, 9.273, 19.561], [3.476, 0.639, 20.031], [3.777, 4.078, 22.159], [1.204, 0.423, 13.563], [6.264, 0.516, 19.909], [2.364, 2.33, 21.676], [2.004, 2.027, 15.447], [2.41, 4.074, 23.633], [4.702, 7.75, 18.254], [3.779, 0.577, 22.159], [9.025, 4.079, 22.174], [10.47, 0.579, 23.694], [10.14, 2.331, 21.881], [1.116, 9.325, 23.266], [3.534, 7.608, 20.009], [9.027, 0.578, 22.171], [2.41, 0.575, 23.63], [2.243, 8.92, 15.412], [10.093, 7.578, 18.351], [2.361, 5.834, 21.68], [10.468, 7.575, 23.698], [7.612, 2.333, 21.687], [7.39, 6.109, 14.439], [6.295, 7.407, 19.529], [0.572, 2.261, 18.024], [4.971, 9.375, 15.377], [3.857, 2.282, 15.802], [10.499, 5.349, 12.621], [1.537, 3.169, 13.196], [8.897, 2.595, 15.98], [8.649, 9.209, 15.866], [9.064, 5.758, 18.205], [8.057, 5.534, 16.175], [0.616, 9.374, 18.039], [2.035, 8.616, 12.266], [6.998, 1.287, 13.08], [4.638, 3.865, 16.321], [4.374, 7.614, 16.221], [6.987, 9.226, 15.314], [9.174, 0.558, 16.295], [9.014, 7.294, 16.272], [10.006, 2.264, 14.479], [1.735, 5.062, 13.374], [9.676, 4.31, 16.341], [9.999, 3.963, 18.46], [6.682, 5.606, 17.412], [1.211, 9.016, 13.915]]}, "run_times": ["melt and quench of 2 cells with the learned potential PET-MAD, 64 runs (169 atoms): 2,224 to 4,476 s each on 4 vCPUs (AMD EPYC, Intel Xeon).", "r²SCAN relaxation, 128 runs (169 atoms): 119 to 1,225 s each on 16 vCPUs (AMD EPYC, Intel Xeon).", "HSE06 single point, 4 runs (169 atoms): 440 to 830 s each on 16 vCPUs (AMD EPYC, Intel Xeon)."]}